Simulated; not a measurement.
{"formula": "Cs3Fe2F9", "space_group": "P6_3/mmc", "property": "effective masses", "method": {"name": "r²SCAN+U without spin–orbit coupling or phonons, as the bare bands' conductivity masses, averaged over each edge's carriers at 300 K", "program": "The DFT code and BoltzTraP2 26.3.1"}, "notes": ["A carrier's mass is the harmonic mean over directions.", "The distance to the next band is the least at one k-point, among the states within 0.1 eV of the edge.", "The moments are held in their order, which a real crystal may have lost at 300 K. Another order, even of nearly the same energy, can halve or double a heavy mass.", "Values are capped at 50 mₑ. A heavier mass is only rough, and the interpolation's noise can make it far too light.", "These masses can depend strongly on the U, and with the same U two codes differed by a quarter in one of our tests. Real carriers in such a crystal may hop as small polarons, which are left out.", "The remaining notes are on the crystal's structure and ground state.", "The crystal's relaxation began in space group P-62c with 28 atoms in the primitive cell, and ended within 0.03 Å of the higher symmetry of space group P6_3/mmc.", "In our tests on five chlorides and bromides, the gap in r²SCAN with a U was up to 1.5 eV too narrow. We have tested no fluoride, whose gap may be several eV too narrow.", "r²SCAN+U can choose the wrong magnetic order, or give one to a crystal that really has none."], "caution": "Some of these results are doubtful; see the notes after them.", "values": {"electron_mass_mₑ": "over 50", "electron_masses_by_direction_mₑ": {"in the ab plane": "over 50", "along c": "over 50"}, "electron_density_of_states_mass_mₑ": 23, "effective_density_of_conduction_states_at_300_K_per_cm3": 2.7e+21, "conduction_bottom_at": "Γ", "distance_to_the_next_conduction_band_of_its_spin_eV": 0.02, "hole_mass_mₑ": "over 50", "hole_masses_by_direction_mₑ": {"in the ab plane": "over 50", "along c": "over 50"}, "hole_density_of_states_mass_mₑ": 33, "effective_density_of_valence_states_at_300_K_per_cm3": 4.7e+21, "valence_top_at": "L", "distance_to_the_next_valence_band_of_its_spin_eV": 0.0}, "structure": {"cell": {"a": 6.34, "c": 14.755}, "sites": [["Cs", "2c", "1/3", "2/3", 0.25], ["Cs", "4f", "1/3", "2/3", 0.5687], ["Fe", "4e", 0, 0, 0.1513], ["F", "6h", 0.867, 0.734, 0.25], ["F", "12k", 0.151, 0.302, 0.093]], "relaxed_in": "r²SCAN+U (U = 2.5 eV on Fe)", "starting_structure": "a calculated one from the Materials Project"}, "ground_state": {"method": "r²SCAN+U", "program": "dft", "energy_above_hull_meV_per_atom": 0, "magnetic_order": "antiferromagnetic", "kind_of_order_is_decided_in_this_method": false}, "notes_on_the_results": {"notes": ["The conduction band comes within 0.02 eV of its bottom at A too.", "Electrons, whose edge lies at Γ: 160 mₑ in the ab plane and over 100000 along c, with a harmonic mean of 240. Their band comes within 0.02 eV of that edge at A, where the gap counts as direct. Their density-of-states mass, with all bands and valleys, is 22.6 mₑ. At the edge's own wavevector, the next band of its spin lies 0.05 eV higher. Among the states within 0.1 eV of the edge, that vertical distance falls to about 0.02 eV.", "The valence band comes within 0.02 eV of its top at A too.", "Holes, whose edge lies at L: 120 mₑ in the ab plane and 87000 along c, with a harmonic mean of 180. Their band comes within 0.02 eV of that edge at A, where the gap counts as direct. Their density-of-states mass, with all bands and valleys, is 32.7 mₑ. At the edge's own wavevector, the next band of its spin lies 0.04 eV lower. Among the states within 0.1 eV of the edge, that vertical distance falls to zero.", "HSE06 puts the valence top at Γ, so the holes' masses may differ from these.", "The remaining notes are on the crystal's structure and ground state.", "The magnetic order is undecided, since the lowest states are too close to rank with confidence."], "on_the_method": {"known_error": "We have no test on magnets or on bands as narrow as its electrons' and holes', whose masses depend strongly on the functional and the U, and whose real carriers often hop as small polarons."}}, "run_times": {"this_property": ["r²SCAN+U single point with band energies, 4 runs (28 atoms, 108 k-points, spin-polarised): from 33 s (bands at 16 k-points) to 4.8 min (bands at 320 k-points) on 16 vCPUs (AMD EPYC), summing to 11 min.", "BoltzTraP2, band interpolation and Boltzmann transport (28 atoms, 20 bands, 16 irreducible k-points): 5 s on 4 vCPUs (AMD EPYC).", "Together these used 2.9 vCPU-hours."]}}